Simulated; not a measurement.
{"film": "amorphous In–Ga–Zn oxide (In:Ga:Zn = 1:3:2)", "defect": "an oxygen vacancy", "method": "Plane-wave PAW DFT in VASP 6.6.1, with the potentials In_d, Ga_d_GW, Zn, O and H, at 450 eV, in a periodic amorphous cell of about 72 metal atoms, made self-consistent at the one k-point (¼, ¼, ¼). Each run begins with a rough one in PBEsol, which in a charged cell gives a BRMIX warning, as it starts from neutral atoms. Every run is a single point at a structure that r²SCAN relaxed in our DFT code, in a cell that a learned potential had quenched. A defect's structure is a minimum from a search about one site. It needn't be the lowest there, nor its charge the stable one. The cell has one defect for about 100 O, and a uniform background cancels any charge. Its O are matched to the perfect film's by the least movement, which also names any vacant site, and a distance from the defect is from the nearest of that site and its H. r²SCAN and LAK are meta-GGAs, and HSE06 is a screened hybrid. A shift is a core electron's binding energy, as XPS sees it, less its element's mean in the perfect cell. An initial-state shift has no hole, and is that of the depth of r²SCAN's 1s level, for the metals too. A shift with the hole comes from the cost in total energy of taking an electron from one atom's O 1s, In 3d, Ga 2p or Zn 2p shell and out of the cell, while the valence electrons relax, without spin, and the atoms and the other core electrons are held. That cost less the 1s level's depth is set against its mean over eight O, or two atoms of that metal, drawn at random from the perfect cell, and the difference is added to the initial-state shift. A defect's cell is aligned with the perfect one on the levels of the half of the atoms that lie furthest from the defect. The atoms described are any hydroxyl's O, the nearest metal to any H on metal and, where electrons are trapped, the nearby metal or pair of metals whose spheres gain most s electrons in r²SCAN. Beside an H, those must also match the metals that hold the electrons in our DFT code. If that leaves no O or no metal, the most changed one is added, which is that within 4 Å whose 1s level the defect moves most, up or down. In, Ga and Zn count as bonded to O within 2.65, 2.35 and 2.5 Å, and to H within 2.45, 2.2 and 2.25, and H to O within 1.3.", "film's_making": "The film is modelled by 8 cubic, periodic and stoichiometric cells of 168 atoms, with no surface and no hydrogen of their own. A learned potential cooled each from a melt, at 10 K/ps from 1,900 to 700 K, at no pressure. r²SCAN relaxed the cells to zero pressure, though a cube keeps a shear stress of about 1 GPa, and aged them: it put a vacancy (neutral, and +2) or a proton at each O, or a hydride beside each metal atom, relaxed, undid that and relaxed again, and kept any form that was over 0.04 eV lower with no O–O or metal–metal bond. A wider search can still find lower ones. A sputtered or ALD film isn't made so, and its structure may differ.", "known_errors": "An initial-state shift can have the wrong sign beside a defect: in our first 450 or so defects, r²SCAN's hole added 0.4 to 1.0 eV at a hydroxyl, and took 0.3 to 1.0 eV from a metal with trapped electrons, 0.2 ± 0.1 from a hydride's metal and 0.1 ± 0.2 from an O beside a vacancy. Beside a charged defect that was alone, with no free carriers, the shifts would be roughly 0.2 eV higher for each positive charge and lower for each negative one, which can be 100% of them, and that isn't added. The few drawn atoms leave the zero of the shifts with a hole unsure by about 0.04 eV, or 8% of a shift of 0.5 eV. In five defects' cells, a cutoff of 600 eV or four k-points moved r²SCAN's shifts by at most 0.01 eV, or 2% of their mean size. Between gases, such shifts were within about 5% of those of PySCF with all electrons, though each metal had only two or three gases. No larger cell was tried, and no second code has repeated a film.", "lab_check": "Against hydroxyls' measured O 1s shifts in eight crystalline hydroxides and oxyhydroxides, r²SCAN's were 14% (0.16 eV) off on average, mostly too small, which passes our bar of 25%. LAK's and HSE06's were 12% off. In amorphous InGaZnO₄, ZnGa₂O₄ and ZnAl₂O₄, seven separations of O 1s from a metal's line, less the same in that metal's own oxide, were 92% (0.23 eV) off in r²SCAN, which misses that bar, though the sources themselves scatter by 0.1 to 0.3 eV. The shifts of metal–metal bonds in GaSe and InSe had the right sign and were 33% too small, but are too few for a test. No shift at a vacancy or a hydride was checked.", "series": "XPS shifts: oxygen vacancies in amorphous In–Ga–Zn oxide (In:Ga:Zn = 1:3:2)", "cell": {"name": "cell 3, site 142", "atoms_with_no_defect": "In12 Ga36 Zn24 O96", "side_Å": 12.78, "film's_density_g/cm³": 5.48}, "charge": "0", "metals_about_the_vacant_site_in_the_perfect_film": "In2GaZn", "atoms_within_4_Å_of_the_defect_or_described_below,_by_their_numbers_in_this_cell,_xyz_in_Å": "the vacant site: 0.00 0.00 0.00; In 9: 1.03 0.51 -0.87; Ga 28: -0.63 -1.46 -0.17; In 11: -0.63 1.08 2.14; O 127: -2.38 -0.88 -0.05; Zn 48: -2.28 0.82 -0.91; O 114: -1.42 2.18 0.30; O 149: -0.38 -2.65 1.22; O 83: 2.93 0.56 0.07; O 115: 2.16 -2.09 -0.38; O 129: 0.84 2.61 -1.32; O 82: -0.51 -2.51 -1.70; O 122: -1.87 0.28 -2.71; O 95: 1.05 0.53 -3.10; O 125: 0.95 -0.04 3.19; O 152: 1.07 2.37 2.18; O 102: -2.22 -0.13 2.58; Ga 21: -0.62 3.62 -0.74; Ga 31: 3.66 -1.05 -0.42; In 6: 1.56 -3.31 1.37; Ga 17: -3.41 -1.16 1.54; Zn 54: -1.75 -1.77 -3.07", "atoms": [{"line": "O 1s of atom 114", "is": "the most changed O within 4 Å", "neighbours_(and_how_many_O_each_metal_has)": "Ga at 1.91 Å (4 O), Ga at 1.95 Å (4 O), Zn at 2.01 Å (4 O), In at 2.29 Å (5 O)", "from_the_defect_Å": 2.62, "in_the_perfect_film": "Ga at 1.88 Å (4 O), Ga at 1.91 Å (4 O), Zn at 2.00 Å (5 O), In at 2.30 Å (5 O)", "moved_from_there_Å": 0.09, "initial-state_shift_in_r²SCAN_eV": 0.97, "of_which_the_change_from_the_perfect_film_eV": 0.33, "shift_with_the_hole_eV": {"r²SCAN": 0.9, "LAK": 0.91, "HSE06": 0.94}}, {"line": "In 3d of atom 9", "is": "a metal with a share of the trapped electrons", "neighbours": "O at 2.12, 2.15 and 2.23 Å; nearest metal Ga at 2.67 Å", "from_the_defect_Å": 1.44, "in_the_perfect_film": "O at 2.06, 2.07, 2.10, 2.13 and 2.55 Å; nearest metal Ga at 2.93 Å", "moved_from_there_Å": 0.62, "s_electrons_gained_in_r²SCAN": 0.16, "initial-state_shift_in_r²SCAN_eV": 0.53, "of_which_the_change_from_the_perfect_film_eV": 0.2, "shift_with_the_hole_eV": {"r²SCAN": -0.04, "LAK": -0.01, "HSE06": -0.02}}, {"line": "Ga 2p of atom 28", "is": "a metal with a share of the trapped electrons", "neighbours": "O at 1.85, 1.85 and 1.86 Å; nearest metal In at 2.67 Å", "from_the_defect_Å": 1.6, "in_the_perfect_film": "O at 1.82, 1.83, 1.85 and 1.85 Å; nearest metal Zn at 2.87 Å", "moved_from_there_Å": 0.27, "s_electrons_gained_in_r²SCAN": 0.05, "initial-state_shift_in_r²SCAN_eV": 0.0, "of_which_the_change_from_the_perfect_film_eV": 0.4, "shift_with_the_hole_eV": {"r²SCAN": -0.5, "LAK": -0.56, "HSE06": -0.52}}], "other_atoms_within_4_Å": {"columns": "the atom (and its neighbours), its distance from the defect in Å, its initial-state shift in r²SCAN, and the change in that from the perfect film, in eV", "rows": ["In 11 (5 O) 2.48 0.76 0.56", "O 127 (Ga2Zn) 2.54 -0.30 0.09", "Zn 48 (4 O, was 5 O) 2.59 0.18 0.21", "O 149 (InGaZn) 2.94 0.00 -0.02", "O 83 (InGaZn) 2.99 -0.04 0.02", "O 115 (In2Ga) 3.03 0.04 -0.01", "O 129 (InGa2) 3.04 0.22 0.05", "O 82 (InGaZn) 3.08 -0.18 -0.07", "O 122 (InZn3) 3.31 -0.41 0.09", "O 95 (In2GaZn) 3.31 0.06 -0.20", "O 125 (InGa2) 3.33 -0.24 0.09", "O 152 (InGaZn) 3.39 -0.02 0.14", "O 102 (InGa2) 3.41 -0.17 0.06", "Ga 21 (4 O) 3.74 0.46 0.12", "Ga 31 (4 O) 3.83 0.23 0.07", "In 6 (5 O) 3.91 0.01 -0.07", "Ga 17 (5 O) 3.91 -0.67 -0.14", "Zn 54 (5 O) 3.95 -0.64 0.05"]}, "initial-state_shifts_in_r²SCAN_of_the_cell's_95_O": {"mean_change_from_the_perfect_film_of_the_12_within_4_Å_eV": 0.05, "greatest_eV": {"here": 0.97, "at_the_same_sites_in_the_perfect_film": 0.83}, "number_over_+0.8_eV": {"here": 3, "at_the_same_sites_in_the_perfect_film": 1}}, "mean_seconds_for_one_hole_on_16_vCPUs,_with_the_last_two_starting_from_r²SCAN's_orbitals": {"the start in PBEsol": 281, "r²SCAN": 446, "LAK": 441, "HSE06": 2724}, "run_times": ["r²SCAN ground state, with core levels and field gradients, in VASP, 2 runs (167 to 168 atoms): 757 to 768 s each on 16 vCPUs (AMD EPYC).", "single points with a core hole in r²SCAN, then LAK, then HSE06, in VASP, 3 runs (167 atoms): 2,281 to 5,349 s each on 16 vCPUs (AMD EPYC, Intel Xeon).", "LAK ground state, with core levels and field gradients, in VASP (167 atoms): 1,078 s on 16 vCPUs (AMD EPYC).", "HSE06 ground state, with core levels and field gradients, in VASP (167 atoms): 2,007 s on 16 vCPUs (Intel Xeon)."]}